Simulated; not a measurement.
{"formula": "Al6C3N2", "space_group": "R-3m", "property": "point defect", "of": {"defect": "C on Al's site", "site": ["Al", "6c", 0, 0, 0.1893]}, "method": {"name": "HSE06 supercell at one k-point, with the atoms held where r²SCAN left them after a search in PBEsol, and corrected for its size", "program": "VASP 6.6.1, with our DFT code for the band gap and the permittivities, and pydefect 0.10.1 for the correction", "known_error": "This sort of defect wasn't checked systematically, but donors' levels deeper than 0.1 eV were 0.3 eV from measured ones on average, and anion vacancies' 0.5 eV; those tests had no host whose gap r²SCAN closes."}, "notes": ["Only the nearest neighbours are listed, so longer bonds may be left out."], "caution": "Some of these results are doubtful; see the notes after them.", "values": {"host_band_gap_eV": 0.41, "stable_charges": [1, 0], "further_charges_may_be_stable": true, "transition_levels": [{"charges": "+1/0", "above_valence_band_eV": null, "below_conduction_band_eV": null}]}, "structure": {"cell": {"a": 3.257, "c": 40.257}, "sites": [["Al", "6c", 0, 0, 0.0873], ["Al", "6c", 0, 0, 0.1893], ["Al", "6c", 0, 0, 0.3087], ["C", "3a", 0, 0, 0], ["C", "6c", 0, 0, 0.1349], ["N", "6c", 0, 0, 0.2636]], "relaxed_in": "r²SCAN", "starting_structure": "a measured one from the Crystallography Open Database"}, "ground_state": {"method": "r²SCAN", "program": "our DFT code", "energy_above_hull_meV_per_atom": 101, "magnetic_order": "none"}, "notes_on_the_results": {"notes": ["Charges from +1 to −1 were calculated, in a supercell of 99 atoms whose images lie 9.8 Å apart. There, at one mean-value k-point, away from Γ, VASP relaxed eleven defect structures with PBEsol, and then, with r²SCAN, the best at each charge that the defect held. A relaxation stops, often at its first step in the second functional, once it is predicted to gain under 4 meV more in the first or 8 meV in the second, and that gain is counted. One that runs out of steps may have up to 50 meV left. The size correction (after Kumagai and Oba) uses a static permittivity of 12.2 to 13.2 by axis, from our DFT code's perturbation theory with r²SCAN. That functional gives this crystal next to no gap, so the permittivity is a rough one, from a coarse k-mesh that avoids the points of high symmetry, and with the response to a field in HSE06. Of three sites it is on the one that is lowest at a charge of +1, by 2.33 and 2.89 eV in PBEsol. Its other charges were started only there, and on another site its levels may differ.", "VASP then ran HSE06 on two of the defect's structures and on the perfect cell, with the atoms held. Those are the states that were stable in r²SCAN or might become so, and the hybrid hasn't tested any other charge. The valence-band top is the perfect cell's highest level, moved by r²SCAN's step from its k-point to the true top, and the gap of 0.4 eV is HSE06's by our DFT code.", "As the Fermi level rises through the gap, the defect's charge goes from +1 to 0. (+1/0) isn't settled: at a charge of 0, not every starting structure settled in the search for a distortion that traps its electron. It isn't known whether the defect can turn negative.", "Counting from the valence-band top, the study from r²SCAN's energies, in the same gap, has (+1/0) not settled.", "At a charge of +1, it has 3 C at 1.52 Å, where Al had 4 C at 1.92 to 2.19 Å (of which 1 C is now 2.77 Å away), and lies 0.3 Å off the site.", "In HSE06 some of the charge is in a band at a charge of 0, so that state is left out.", "At a charge of −1 the extra electrons spread widely from each of the search's usual starting structures that settled in PBEsol, whose conduction band lies too low. So four distorted starting structures were relaxed again at a k-point where that band lies 0.40 eV higher. The lowest structure that kept those electrons localised was relaxed in r²SCAN at the usual k-point, and kept them there too.", "These further numbers aren't settled. A state at a charge of 0 isn't counted, since some of the charge is in a band. If it is counted, then by HSE06's own states, at +1 and 0, (+1/0) lies 0.33 eV inside the conduction band. The energy of so spread an electron depends on the cell. At its one k-point, the perfect crystal's lowest empty level lies 0.56 eV above the conduction-band bottom, and the electron gains up to 0.12 eV by exchange with itself.", "In r²SCAN the crystal's bands meet or nearly do, so its step to the valence-band top is rough.", "The remaining notes are on the crystal's structure and ground state.", "The ground state's bands, in r²SCAN, touch or overlap only slightly, and that functional can close a real gap."]}, "run_times": {"this_property": ["Our DFT code, r²SCAN single point (11 atoms, 100 k-points): 5 s on 4 vCPUs (AMD EPYC).", "Our DFT code, HSE06 single point (11 atoms, 128 k-points): 14 s on 16 vCPUs (AMD EPYC).", "Our DFT code, r²SCAN single point with band energies (11 atoms, 196 k-points, bands at 4 k-points): 6 s on 4 vCPUs (AMD EPYC).", "Our DFT code, r²SCAN DFPT permittivity and Born charges with their ground state (11 atoms, 100 k-points): 41 s on 16 vCPUs (AMD EPYC).", "Our DFT code, HSE06 DFPT permittivity and Born charges with their ground state (11 atoms, 100 k-points): 31 min on 16 vCPUs (AMD EPYC).", "Our DFT code, r²SCAN DFPT Γ-point phonons with their ground state (11 atoms, 100 k-points): 2.1 min on 16 vCPUs (AMD EPYC).", "pydefect, finite-size charge corrections, 12 runs: 2 to 3 s each on 4 vCPUs (AMD EPYC), summing to 28 s.", "Its runs, timed or not, include those on the perfect crystal, and the semilocal search for the defect's structures."]}}